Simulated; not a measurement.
{"film": "amorphous In–Ga–Zn oxide (In:Ga:Zn = 4:1:1)", "defect": "an oxygen vacancy", "series": "Oxygen vacancies in amorphous In–Ga–Zn oxide (In:Ga:Zn = 4:1:1), from site to site", "method": "Plane-wave PAW DFT in our DFT code, at the one k-point (¼, ¼, ¼) and at the film's own fixed lattice. r²SCAN found the structures, with the middle of a smooth cutoff at 330 eV in the searches and then at 540 eV. HSE06, DD-PBE0 and HISS are single points at those structures, at 510 eV. DD-PBE0 has 1/ε∞ = 0.257 of exact exchange, by the film's calculated ε∞, and HISS is a double range-separated hybrid. An even number of electrons was relaxed without spin, and then tested for a lower magnetic state in r²SCAN, but in the hybrids only at saddles with a narrow gap. \"HSE06, relaxed\" is no single point, but has each structure converged again in HSE06. At each charge DFT relaxed starting structures about the site, and for a full shell that stayed there a learned potential proposed more. The lowest form at the site was taken, which needn't be the lowest in the cell. Where hops were searched, it then settled, step by step, into any lower minimum that it reaches with its electrons kept, either over less than 0.2 eV or, if that minimum is no hop away, by a way no higher than its lowest hop. Values are for the settled form unless they say otherwise. A vacancy lies at that O site of the perfect film which is left over when all O are matched to those by the least movement, so it can move while trapped electrons stay on some of the same metals. An ionised one often settles at another site, and its main level then includes that move. Annealing, which wasn't done, would let an ionised one find lower sites and the glass close up further about it, and so raise its levels. A formation energy has the Fermi level at the conduction edge, counts O from ½O₂ and H from ½H₂ at rest, and has Kumagai and Oba's correction for a charge's images. A level (q/q′) is the Fermi level at which those charges tie. Levels are counted from the same method's conduction edge in the perfect cell, with its atoms at rest, so a negative one is in the gap and a positive one in the band. That edge is at Γ, from a 2×2×2 mesh. Electrons that spread over more than a quarter of the atoms are the band's, and give no value. Atoms' shares and charges, lengths and harmonic wavenumbers are r²SCAN's. A free energy adds the ideal gas and three modes for each atom that comes or goes, and no other change in the film's vibrations or edges. To see whether the glass itself had relaxed, each full shell's form was undone, with any missing O put back in the best of up to 25 holes. A form one hop away wasn't, and may include such a gain. It's the end of one of the lowest few hops, and others may end lower. In, Ga and Zn count as bonded to O within 2.65, 2.35 and 2.5 Å, and to H within 2.45, 2.2 and 2.25. A bond to O is broken or made if it passes that by 0.15 Å on both sides. Coordinates are in Å from the O, the vacant site, the H or the middle of two H.", "film's_making": "The film is modelled by 7 cubic, periodic and stoichiometric cells of 174 atoms, with no surface and no hydrogen of their own. A learned potential cooled each from a melt, at 10 K/ps from 1,900 to 700 K, at no pressure. 1 more of this film's cells was dropped for beginning to crystallise. r²SCAN relaxed the cells to zero pressure, though a cube keeps a shear stress of about 1 GPa, and aged them: it put a vacancy (neutral, and +2) or a proton at each O, or a hydride beside each metal atom, relaxed, undid that and relaxed again, and kept any form that was over 0.04 eV lower with no O–O or metal–metal bond. A wider search can still find lower ones. A sputtered or ALD film isn't made so, and its structure may differ.", "known_errors": "At 34 sites r²SCAN's search was repeated with twice the effort and another seed. Of their 60 forms, 49 kept their energy within 0.05 eV. Seven came out lower, by up to 0.4 eV (about 30% of r²SCAN's gap), and four higher, by up to 0.75. Forms in five compositions were relaxed again in cells eight times as large, in r²SCAN at the lower cutoff and with no new search. Some bare vacancies then gave their electrons to the band, and fell by 0.4 to 1.5 eV (30% of r²SCAN's gap or more), so the small cell can hold forms that a film wouldn't. They were all three neutral ones whose filled level lay within 0.3 eV of the conduction edge, three of 13 from there to 0.7, and seven of nine at +1 within 0.6, but none of 13 deeper forms. With electrons kept at the defect, 39 levels moved by 0.05 eV (root mean square; 4% of that gap), and 81 formation energies by 0.06, but 20 others, in which more than five atoms move over 0.5 Å, by 0.18 (15%). At the same structures, 16 r²SCAN levels differed in VASP by 0.04 eV, and 40 formation energies by 0.07 (root mean squares; 3 and 5% of the gap). From each method's conduction edge, 29 levels lay on average 0.57 eV higher in r²SCAN than in the RPA with G₀W₀'s edge, and 0.40 higher in HSE06 (19 and 14% of G₀W₀'s gap). DD-PBE0's and HISS's differed from the RPA's by 2 and 5% of it (root mean squares), though their gaps are 17% wider. Where the ionised vacancy barely stays at its site, how far it settles depends on the search. ", "lab_check": "We found no measured thermodynamic level or formation energy of this defect in an amorphous film, so those and their trends with composition are unchecked. In crystalline ZnO, each method makes the vacancy deep, with no stable +1 charge, as is observed. Its filled level's depth there was 32% (1.0 eV) less than its absorption peak's energy in HSE06, which misses our bar of 0.8 eV, and 9 to 11% less in DD-PBE0 and HISS. With no bar set, 53 neutral vacancies' filled levels in amorphous InGaZnO₄ were compared with the mean optical depths of states in two sorts of transistor, which were put down to vacancies only by comparison with DFT. On average HSE06's were 17 and 31% too shallow, DD-PBE0's 36 and 13% too deep, and HISS's within 15%. HSE06's gap of amorphous InGaZnO₄ is 21% under measured ones, and DD-PBE0's and HISS's are 8 to 9% over.", "cell": {"atoms": "In48 Ga12 Zn12 O102", "side_Å": 13.23, "film's_density_g/cm³": 6.37}, "site": "cell 2, site 171 (In3Ga), an O that was chosen at random, apart from its cell's others", "that_O_in_the_perfect_film": {"its_metals_(and_how_many_O_each_has)": "Ga at 2.07 Å (5 O), In at 2.18 Å (6 O), In at 2.19 Å (6 O), In at 2.20 Å (6 O)", "Bader_charge_e": -1.31, "electron's_potential_energy_over_the_mean_at_O_eV": 0.27, "atoms_within_3.5_Å_xyz": "O 0.00 0.00 0.00; Ga 1.57 1.21 -0.57; In 0.96 -0.87 1.75; In -1.73 -1.09 -0.78; In -1.11 1.67 0.89; O -0.15 -2.45 -1.08; O 0.35 2.65 -0.31; O 0.25 1.12 2.48; O 2.51 0.62 0.99; O 1.95 0.10 -2.00; O -2.80 0.37 0.51; In 1.81 -1.89 -1.54; O -2.31 0.48 -2.19; O 2.48 -2.03 0.46; O -0.68 -1.61 2.85"}, "cell's_gap_eV": {"r²SCAN": 1.15, "HSE06": 2.21, "DD-PBE0": 2.96, "HISS": 3.09, "HSE06, relaxed": 2.27}, "calculated_static_permittivity_in_the_correction": 14.0, "charges": [{"charge": "+2", "starting_structures": "27", "film's_change": {"furthest_move": "O by 0.77 Å", "move_over_0.5_Å": "2 O and 1 Ga", "bonds_broken": "1 In–O, 2 Ga–O and 1 Zn–O", "bonds_made": "1 In–O and 1 Ga–O"}, "atoms_within_3.5_Å_xyz": "O -0.03 -1.86 -0.59; In 0.99 -1.04 1.71; In -1.15 1.87 0.79; In -1.94 -1.04 -0.92; Ga 1.95 1.34 -0.61; O 0.45 2.38 -0.41; O 0.15 1.00 2.24; O 2.47 0.50 0.96; O -2.64 0.32 0.53; O 2.05 0.15 -1.99; In 1.89 -1.85 -1.56; O -2.25 0.62 -2.16; O -0.75 -1.64 2.69; O 2.58 -2.05 0.43", "formation_energy_eV": {"r²SCAN": 2.53, "HSE06": 2.57, "DD-PBE0": 3.24, "HISS": 3.5, "HSE06, relaxed": 2.64}, "of_which_the_images'_correction_in_r²SCAN_eV": 0.42, "a_lower_form_one_hop_away": {"hop": "the vacancy moves", "barrier_in_r²SCAN_eV": 0.3, "formation_energy_eV": {"r²SCAN": 2.4, "HSE06": 2.34, "DD-PBE0": 3.01, "HISS": 3.13, "HSE06, relaxed": 2.43}}, "to_add_for_a_free_energy_eV": {"for its O, against 0.2 bar of O₂": {"100 °C": -0.39}}}, {"charge": "+1", "starting_structures": "1, of which 1 gave electrons to the conduction band", "no_form": "r²SCAN found none here, and the hybrids weren't tried."}, {"charge": "0", "starting_structures": "63, of which 57 gave electrons to the conduction band and 6 went to another place or bonding", "no_form": "r²SCAN found none here, and the hybrids weren't tried."}], "level_(+2/0)_from_the_conduction_edge_eV": "None was found: in r²SCAN no starting structure held further electrons at the defect while that stayed at its site, so there it's a shallow donor.", "note_on_the_runs": "A run of rough relaxations has up to four, with the time of all and the steps of the longest.", "run_times": ["rough r²SCAN relaxations of a search, in our DFT code, 23 runs (173 to 174 atoms): 57 to 668 s each on 8 vCPUs (AMD EPYC).", "relaxations with a learned potential, and not DFT (173 atoms): 7 s on one shared H100.", "rough r²SCAN relaxations of a search, in our DFT code, 10 runs (173 atoms): 524 to 787 s each on 4 vCPUs (AMD EPYC, Intel Xeon).", "r²SCAN relaxation and single point, in our DFT code, 2 runs (173 to 174 atoms): 250 to 251 s each on 8 vCPUs (AMD EPYC).", "single points in HSE06, DD-PBE0, HISS, with the search for lower states, in our DFT code, 2 runs (173 to 174 atoms): 48 to 53 s each on one H200.", "HSE06 relaxation and single point, in our DFT code, 2 runs (173 to 174 atoms): 22 to 25 s each on one H200.", "the molecule O₂ in each method, in our DFT code (2 atoms): 58 s on one H200.", "r²SCAN force constants by finite differences, in our DFT code (174 atoms): 244 s on 8 vCPUs (AMD EPYC).", "single points in r²SCAN, HSE06, DD-PBE0, HISS, with the search for lower states, in our DFT code (174 atoms): 131 s on one H200.", "single points in HSE06, with the search for lower states, in our DFT code (174 atoms): 41 s on one H200."]}